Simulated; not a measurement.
{"formula": "Hg2ZnSe3", "space_group": "Cc", "property": "plasma frequency and Fermi velocity", "method": {"name": "r²SCAN+rVV10", "program": "The DFT code and BoltzTraP2 26.3.1", "known_error": "In our tests on 28 metals, its plasma frequencies missed the measured ones by 13% in the median and were mostly too high, most of all in the magnets Fe and FeSn, at 1.7 and 2.6 times the measured."}, "caution": "Some of these results are doubtful; see the notes after them.", "structure": {"cell": {"a": 7.29, "b": 12.711, "c": 7.276, "beta": 109.05}, "sites": [["Hg", "4a", 0, 0.0847, 0], ["Hg", "4a", 0.0058, 0.2569, 0.5009], ["Zn", "4a", 0.0007, 0.4203, -0.0008], ["Se", "4a", 0.1147, 0.4287, 0.3566], ["Se", "4a", 0.1213, 0.2623, 0.8863], ["Se", "4a", 0.1468, 0.0852, 0.3861]], "relaxed_in": "r²SCAN+rVV10", "starting_structure": "a calculated one from the Alexandria database"}, "values": {"plasma_frequency_eV": null, "rms_fermi_velocity_1e5_m_per_s": null, "resistivity_times_mean_free_path_1e-16_ohm_m2": null}, "ground_state": {"method": "r²SCAN+rVV10", "program": "dft", "energy_above_hull_meV_per_atom": 23, "magnetic_order": "none"}, "notes_on_the_results": {"notes": ["The sums over the Fermi surface are at 300 K, without spin–orbit coupling. The plasma frequency is Drude's, unscreened. All electrons are taken to have one mean free path λ, which isn't calculated. Correlations that make electrons heavier are left out. The figures below failed a check, so they are only a guide, and aren't given as values.", "The plasma frequency is 0.13 eV at 6° from a, 0.12 along b and 0.12 at 6° from the normal to the ab plane, with a root mean square of 0.12. The root-mean-square velocity is 5.74 × 10⁵ m/s.", "The resistivity times λ is 23000 × 10⁻¹⁶ Ω m² at 4° from a, 27000 along b and 27000 at 4° from the normal to the ab plane, with a harmonic mean of 25000. A product of over 999 isn't given as a value, since it is only rough, and the k-mesh's noise can make it far too low.", "With under 0.02 states per eV and atom at the Fermi level the sums are unsure, since the k-meshes may miss or misjudge such small pockets of carriers. The valence and conduction bands overlap by next to nothing, if at all, so the number of carriers depends strongly on the temperature.", "These figures aren't quite converged: between the two densest k-meshes that were used, the lowest, the middle and the highest plasma frequency differ by 0.01, 0.01 and 0.01 eV, and their root mean square by 5%.", "A plasma frequency under 0.2 eV may be mostly the k-mesh's noise.", "These figures fail our check of the slopes at some points, where the interpolated ones are about 8% too steep.", "The remaining notes are on the crystal's structure and ground state.", "The ground state's bands, in r²SCAN+rVV10, touch or overlap only slightly, and that functional can close a real gap."]}, "run_times": {"this_property": ["r²SCAN+rVV10 single point with band energies, 19 runs (12 atoms, 160 k-points): from 21 s (bands at 88 k-points) to 3.3 min (bands at 1,716 k-points) on 16 vCPUs (AMD EPYC), summing to 34 min.", "BoltzTraP2, band interpolation and Boltzmann transport, 4 runs (12 atoms, 4 bands): from 2 s (88 irreducible k-points) to 9 s (1,550 irreducible k-points) on 4 vCPUs (Intel Xeon), summing to 16 s.", "BoltzTraP2, band interpolation and Boltzmann transport, 2 runs (12 atoms, 4 bands): 47 s (4,057 irreducible k-points) and 7.0 min (12,014 irreducible k-points) on 32 vCPUs (AMD EPYC).", "Together these used 13 vCPU-hours."]}}